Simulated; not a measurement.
{"formula": "Zn3BeS4", "space_group": "I-42m", "property": "point defect", "of": {"defect": "S on Zn's site", "site": ["Zn", "4d", 0, 0.5, 0.25]}, "method": {"name": "HSE06 supercell at one k-point, with the atoms held where r²SCAN left them after a search in PBEsol, and corrected for its size", "program": "VASP 6.6.1, with our DFT code for the band gap and the permittivities, and pydefect 0.10.1 for the correction", "known_error": "This sort of defect wasn't checked systematically, but donors' levels deeper than 0.1 eV were 0.3 eV from measured ones on average, and anion vacancies' 0.5 eV."}, "notes": ["VASP then ran HSE06 on six of the defect's structures and on the perfect cell, with the atoms held. Those are the states that were stable in r²SCAN or might become so, and the hybrid hasn't tested any other charge. The valence-band top is the perfect cell's highest level, moved by r²SCAN's step from its k-point to the true top, and the gap of 4.0 eV is HSE06's by our DFT code.", "Only the nearest neighbours are listed, so longer bonds may be left out.", "The remaining notes are on the crystal's structure and ground state.", "The gap in r²SCAN is typically 20 to 30% too narrow, by our tests."], "caution": "Some of these results are doubtful; see the notes after them.", "structure": {"cell": {"a": 5.262, "c": 10.485}, "sites": [["Zn", "2a", 0, 0, 0], ["Zn", "4d", 0, 0.5, 0.25], ["Be", "2b", 0, 0, 0.5], ["S", "8i", 0.2329, 0.2329, 0.382]], "relaxed_in": "r²SCAN", "starting_structure": "a calculated one from the Alexandria database"}, "values": {"host_band_gap_eV": 4.0, "stable_charges": [1, 0, -1, -2], "transition_levels": [{"charges": "+1/0", "above_valence_band_eV": 0.85, "below_conduction_band_eV": 3.15}, {"charges": "0/-1", "above_valence_band_eV": 2.17, "below_conduction_band_eV": 1.83}, {"charges": "-1/-2", "above_valence_band_eV": 2.22, "below_conduction_band_eV": 1.78}]}, "ground_state": {"method": "r²SCAN", "program": "our DFT code", "energy_above_hull_meV_per_atom": 12, "magnetic_order": "none"}, "notes_on_the_results": {"notes": ["Charges from +4 to −2 were calculated, in a supercell of 48 atoms whose images lie 9.8 Å apart. There, at one mean-value k-point, away from Γ, VASP relaxed 23 defect structures with PBEsol, and then, with r²SCAN, the best at each charge that the defect held. A relaxation stops, often at its first step in the second functional, once it is predicted to gain under 4 meV more in the first or 8 meV in the second, and that gain is counted. One that runs out of steps may have up to 50 meV left. The size correction (after Kumagai and Oba) uses a static permittivity of 8.2 to 8.3 by axis. Of two sites it is on the one that is lowest at a charge of +4, by 0.02 eV in PBEsol. Its other charges were started only there, and on another site its levels may differ.", "As the Fermi level rises through the gap, the defect's charge goes from +1 to 0, then −1, then −2. (+1/0) lies 0.85 eV above the valence-band top and 3.15 eV below the conduction-band bottom. (0/−1) lies 2.17 eV above the valence-band top and 1.83 eV below the conduction-band bottom. (−1/−2) lies 2.22 eV above the valence-band top and 1.78 eV below the conduction-band bottom.", "Counting from the valence-band top, the study from r²SCAN's energies, in the same gap, has (+2/+1) at 0.13 eV; (+1/0) at 0.89 eV; (0/−1) at 2.16 eV; (−1/−2) at 2.30 eV.", "At a charge of +1, with one unpaired electron and 86% of the atoms' spin on three S, it has 2 S at 2.14 Å, where Zn had 4 S at 2.32 Å (of which 2 S are now 2.74 to 2.86 Å away), and lies 0.4 Å off the site. At a charge of 0, it has 3 S at 2.23 to 2.48 Å, where Zn had 4 S at 2.32 Å (of which 1 S is now 3.18 Å away), and lies 0.8 Å off the site. At a charge of −1, with one unpaired electron and 56% of the atoms' spin on one S, it has 2 S at 2.12 to 2.56 Å, where Zn had 4 S at 2.32 Å (of which 2 S are now 2.82 to 3.24 Å away), and lies 1.1 Å off the site. At a charge of −2, it has 1 S at 2.10 Å and 2 Zn at 2.35 to 2.40 Å, where Zn had 4 S at 2.32 Å (of which 3 S are now 2.84 to 3.42 Å away), and lies 1.6 Å off the site, and one S atom has moved 1.1 Å away from the defect's site.", "The charge −1 is stable by only 0.03 eV, which is within this method's error, so it may not be stable at all. HSE06 often makes so wide a gap too narrow, by a few tenths of an eV or, in the widest, by over 2 eV, so levels may lie further from one edge or both than is given, and one just inside the true gap may be missed."]}, "run_times": {"this_property": ["Our DFT code, r²SCAN single point (8 atoms, 75 k-points): 5 s on 4 vCPUs (AMD EPYC).", "Our DFT code, HSE06 single point with band energies (8 atoms, 32 k-points, bands at 1 k-point): 16 s on 16 vCPUs (AMD EPYC).", "Our DFT code, r²SCAN single point with band energies (8 atoms, 147 k-points, bands at 4 k-points): 6 s on 4 vCPUs (AMD EPYC).", "Our DFT code, r²SCAN DFPT Γ-point phonons, permittivity and Born charges with their ground state (8 atoms, 75 k-points, further k-points of its own for the field's response): 39 s on 4 vCPUs (AMD EPYC).", "pydefect, finite-size charge corrections, 28 runs: 1 to 3 s each on 4 vCPUs (AMD EPYC), summing to 73 s.", "Its runs, timed or not, include those on the perfect crystal, and the semilocal search for the defect's structures."]}}